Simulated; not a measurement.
{"property": "core-level binding energies and their shifts (XPS)", "surface": "TiN(111), with a full layer of O in the places of the next N, and H on one O in three", "species": "O3 (ozone), after a reaction on the surface. It is split into O (bonded to the surface's Ti) and O2 (bonded to the surface's Ti). Within the adsorbate 1 O–O bond opened. Within the slab 6 Ti–N and 2 Ti–O bonds opened.", "structure_from": "r²SCAN+rVV10 in our DFT code relaxed it, after a search with a learned potential. That search was for the whole adsorbate and met this product on the way, so other products may lie lower, and the barrier to it wasn't calculated. In that functional it lies at -7.60 eV from the clean slab and the free adsorbate.", "series": ["Core levels of the products of the adsorption of oxidants on TiN(111), with a full layer of O in the places of the next N, and H on one O in three, changing the oxidant", "Core levels of the products of the adsorption of O3 on the metals, nitrides and oxides that meet in selective deposition, changing the surface", "Core levels of the products of the adsorption of O3 on TiN(111), changing how the surface is ended"], "slab": "The slab was cut from the bulk crystal, with 7 atomic layers, of which 4 are Ti. The lowest 3 are held at the bulk's places. A held layer of O covers its back. Here its cell has 48 Ti, 36 N, 27 O and 4 H in all, on 0.93 nm², which makes 1.08 of the added species per nm². The full, ordered layer is an idealised ending.", "definition": "A binding energy is the energy that takes one electron out of that atom's core shell, with the other electrons relaxed and the nuclei held, as in the main line of an X-ray photoelectron spectrum (XPS). It counts from the Fermi level. For a shift from a gas, the clean face's work function is added. A shift is this line less the other, so that a positive one is a higher binding energy. Its initial-state part is the change in the depth of the shell's Kohn–Sham level without a hole, and its final-state part is the rest, which is negative where the hole is better screened. Satellites, multiplets and vibrations are left out.", "method": "Plane-wave PAW DFT in VASP 6.6.1, in r²SCAN, RPBE and PBEsol, all on that one structure, with a cutoff of 450 eV, real-space projectors, Gaussian smearing of 0.15 eV, a shifted 3×3 mesh, and the Coulomb kernel cut off across the vacuum. The PAW files are Ti_sv, N_GW, O and H. Each energy is the difference of two self-consistent total energies, with and without the hole (ΔSCF). The hole is spherical and has no spin, and the rest of the core is frozen. The runs have no spin. The electron goes to the Fermi level. Our own classical correction, for a charge and its mirror image with the calculated dipole, takes out the repulsion of the hole's periodic images. Charges are Bader's, from critic2, and count the hole's own. They're only a rough guide to a shift, since a hole makes its atom's basin swell, and the border between two atoms of one element moves easily. So a species' gain of Bader electrons overstates what the hole draws from the slab, most of all where its atom is bonded to the surface. A bond here is a distance within about 0.4 Å of the sum of two covalent radii.", "scale": "The calculation gives only differences, so each functional is made to match one measured line of each element, which no shift depends on: O 1s at 539.9 eV in H2O gas (as given by Ozaki et al., 2016); Ti 2p3/2 at 453.8 eV from the Fermi level in titanium (as given by the X-Ray Data Booklet); N 1s at 405.52 eV in NH3 gas (as given by Jana and Herbert, 2023).", "known_errors": "Our lab check was on faces of metals, clean and with atoms or small molecules. r²SCAN missed 19 measured shifts of the substrate's own top atoms by 0.07 eV on average, or 20% of their mean size (RPBE by 0.06 eV and PBEsol by 0.06 eV), and by 0.1 at most, and had the right sign in 15 of the 15 of 0.2 eV or more. It missed 34 binding energies by 0.20 eV on average, or 0.05% (RPBE by 0.26 eV and PBEsol by 0.27 eV), and by 0.7 at most. In a change of those from one species or surface to another it missed by 0.29 eV, or 23% of the changes' mean size. That met our own marks. It had no case like this one, with such a species on this sort of substrate, so these values' errors may be larger. The scale of Ti is set in a metallic crystal, and carries over to other materials less well. On such scales r²SCAN's binding energies of gases were off from measurements by -0.1 to +0.1 eV for Sn, -1.2 to -0.3 eV for Ti, -1.1 to -0.3 eV for Cr, +0.3 to +0.4 eV for Fe and +0.2 to +0.9 eV for Co (at most 0.3%), and no other element was tested. A distance between such a line and another element's has that error too, and shifts between like compounds should be surer. On the molecules by which we chose the PAW files, r²SCAN's shifts differed on average from those of all-electron PySCF, whose whole core relaxes, by 0.03 eV for O (2%; 8 molecules; 0.05 eV in the final-state part alone), 0.09 eV for Ti (3%; 3 molecules; 0.10 eV in the final-state part alone) and 0.04 eV for N (1%; 8 molecules; 0.02 eV in the final-state part alone). In tests on Al, Cu or Ru, a line moved by 0.02 eV on average and 0.07 at most with the holes twice as far apart, at the same coverage (6 holes, in PBEsol); by 0.01 eV on average and 0.02 at most with a finer k-mesh (6 holes, in PBEsol); by 0.04 eV on average and 0.14 at most with a cutoff of 600 eV and exact projectors (6 holes, in r²SCAN). At the top of a tall species the holes' distance moved one by 0.11 eV. No thicker slab of a metal was tested. No shift of a surface species from a free molecule was checked against measurements, and such a one also has the error of the face's vacuum level. The lines are for this coverage, and include the field of the species in the other cells. In three PBEsol tests outside metals, a quarter of the coverage moved a line by 0.14 to 0.37 eV, or 14 to 27% of the species' change to the vacuum level. A line also depends on its structure: bonds 0.02 Å shorter moved one molecule's Hf 4f by 0.22 eV.", "substrate": {"about": "Its own lines are of a hole in a supercell of 128 atoms of the bulk crystal, at the slab's calculated lattice. The scales' crystals have lattices of their own, so even a pure metal's line can differ a little from the one that sets its scale.", "binding_energy_eV": {"Ti 2p3/2": {"r²SCAN": 454.73, "RPBE": 454.75, "PBEsol": 454.76}, "N 1s": {"r²SCAN": 397.22, "RPBE": 397.22, "PBEsol": 397.43}}, "clean_face's_work_function_eV": {"r²SCAN": 3.48, "RPBE": 3.35, "PBEsol": 3.56}, "work_function_with_the_species_in_r²SCAN_eV": 4.66}, "lines": [{"line": "O 1s", "atom": "O1", "which_is": "O, bonded to 3 Ti of the surface", "atoms_like_it_with_itself": 1, "bond_lengths_ang": {"surface Ti": [1.83, 2.04, 2.05]}, "height_over_the_clean_face's_outermost_heavy_atom_ang": 0.0, "binding_energy_eV": {"r²SCAN": 530.66, "RPBE": 530.5, "PBEsol": 530.7}, "shifts": [{"from": "free O3's O bonded to O", "eV": {"r²SCAN": -7.61, "RPBE": -7.73, "PBEsol": -7.52}, "initial-state_part_in_r²SCAN_eV": -3.55, "final-state_part_in_r²SCAN_eV": -4.06}], "in_r²SCAN": {"bader_charge_without_and_with_the_hole_e": [-1.23, -0.79], "species'_gain_of_bader_electrons_with_the_hole": 0.58, "correction_for_the_hole's_images_already_included_eV": 0.0}}, {"line": "O 1s", "atom": "O2", "which_is": "O in O2, bonded to O, and to Ti of the surface", "atoms_like_it_with_itself": 2, "bond_lengths_ang": {"O": [1.45], "surface Ti": [1.84]}, "height_over_the_clean_face's_outermost_heavy_atom_ang": 2.5, "binding_energy_eV": {"r²SCAN": 531.48, "RPBE": 531.4, "PBEsol": 531.52}, "shifts": [{"from": "free O3's O bonded to O", "eV": {"r²SCAN": -6.79, "RPBE": -6.83, "PBEsol": -6.69}, "initial-state_part_in_r²SCAN_eV": -2.99, "final-state_part_in_r²SCAN_eV": -3.8}], "in_r²SCAN": {"bader_charge_without_and_with_the_hole_e": [-0.53, -0.38], "species'_gain_of_bader_electrons_with_the_hole": 0.79, "range_of_the_like_atoms'_initial-state_shifts_from_this_one_eV": [0.0, 0.14], "correction_for_the_hole's_images_already_included_eV": -0.02}}, {"line": "Ti 2p3/2", "atom": "Ti3", "which_is": "surface Ti bonded to 3 O, and to 2 O of the species", "atoms_like_it_with_itself": 1, "bond_lengths_ang": {"O": [1.87, 1.87, 2.14], "species O": [1.81, 1.84]}, "height_over_the_clean_face's_outermost_heavy_atom_ang": 0.8, "binding_energy_eV": {"r²SCAN": 456.1, "RPBE": 455.95, "PBEsol": 455.88}, "shifts": [{"from": "the substrate's own line", "eV": {"r²SCAN": 1.38, "RPBE": 1.19, "PBEsol": 1.12}, "initial-state_part_in_r²SCAN_eV": 0.53, "final-state_part_in_r²SCAN_eV": 0.85}], "in_r²SCAN": {"bader_charge_without_and_with_the_hole_e": [2.17, 1.87], "correction_for_the_hole's_images_already_included_eV": 0.0}}, {"line": "Ti 2p3/2", "atom": "Ti4", "which_is": "surface Ti bonded to 2 O and 3 N, and to O of the species", "atoms_like_it_with_itself": 2, "bond_lengths_ang": {"O": [2.03, 2.05], "N": [2.05, 2.07, 2.08], "species O": [2.05]}, "height_over_the_clean_face's_outermost_heavy_atom_ang": -1.2, "binding_energy_eV": {"r²SCAN": 455.11, "RPBE": 455.07, "PBEsol": 455.06}, "shifts": [{"from": "the substrate's own line", "eV": {"r²SCAN": 0.38, "RPBE": 0.32, "PBEsol": 0.31}, "initial-state_part_in_r²SCAN_eV": 0.44, "final-state_part_in_r²SCAN_eV": -0.06}], "in_r²SCAN": {"bader_charge_without_and_with_the_hole_e": [1.99, 1.62], "correction_for_the_hole's_images_already_included_eV": 0.0}}, {"line": "Ti 2p3/2", "atom": "Ti5", "which_is": "surface Ti bonded to 3 O, and to O of the species", "atoms_like_it_with_itself": 1, "bond_lengths_ang": {"O": [1.79, 1.85, 1.85], "species O": [1.83]}, "height_over_the_clean_face's_outermost_heavy_atom_ang": 0.6, "binding_energy_eV": {"r²SCAN": 456.15, "RPBE": 456.02, "PBEsol": 455.97}, "shifts": [{"from": "the substrate's own line", "eV": {"r²SCAN": 1.42, "RPBE": 1.26, "PBEsol": 1.21}, "initial-state_part_in_r²SCAN_eV": 0.99, "final-state_part_in_r²SCAN_eV": 0.43}], "in_r²SCAN": {"bader_charge_without_and_with_the_hole_e": [2.23, 1.89], "correction_for_the_hole's_images_already_included_eV": 0.0}}], "agreement_of_the_functionals": {"shifts_whose_sign_they_agree_on": 5, "shifts_whose_sign_they_disagree_on": 0, "their_mean_span": "0.18 eV, or 5% of the shifts' mean size"}, "clean_face's_top_atoms'_binding_energies_in_r²SCAN_eV": ["O bonded to H and 3 Ti, 0.0 Å deep: 532.67", "Ti bonded to 3 O and 3 N, 1.1 Å deep: 455.04", "O bonded to 3 Ti, 0.1 Å deep: 530.14", "Ti bonded to 6 N, 3.6 Å deep: 454.60"], "structure": {"about": "In Å, with z along the outward normal. The atoms with lines are numbered, and the rest of the species and the slab's nearest atoms follow.", "cell_ang": [[10.347, 0.0, 0.0], [-5.174, 8.961, 0.0], [0.0, 0.0, 23.0]], "atoms": ["O1 0.00 0.00 0.00", "O2 -1.93 3.36 2.44", "Ti3 -1.53 2.65 0.80", "Ti4 0.89 1.41 -1.20", "Ti5 0.88 -1.51 0.55", "O -1.21 2.10 2.49", "O 0.91 -1.57 2.34", "O 2.63 -1.58 -0.04", "O 0.06 -3.06 -0.04", "O 0.12 2.92 -0.05", "O -2.59 1.36 -0.05", "O 2.62 1.40 -0.15", "Ti -1.65 -0.06 -1.20", "N -0.79 1.37 -2.38", "N 1.78 -0.04 -2.38", "N 1.77 2.92 -2.32", "O -2.54 4.40 0.10", "H -2.78 4.80 0.95", "H 0.53 -0.98 3.00", "Ti 0.00 2.89 -3.52", "Ti 3.37 -0.10 -1.19", "Ti 0.09 -0.14 -3.55", "Ti 2.63 1.47 -3.60", "N -0.85 -1.55 -2.38", "Ti 0.78 4.38 -1.18", "O -2.52 -1.57 -0.15", "Ti 3.54 2.80 -1.09", "Ti -1.59 -2.97 -1.19", "N 1.80 -3.12 -2.38", "Ti -4.18 1.51 -1.17"]}, "run_times": ["the ground state of a slab in VASP, in PBEsol and then RPBE and then r²SCAN (115 atoms): 2,527 s on 16 vCPUs (Intel Xeon).", "a core hole of a slab in VASP, in PBEsol and then RPBE and then r²SCAN, 5 runs (115 atoms): 1,987 to 5,083 s each on 16 vCPUs (AMD EPYC)."]}